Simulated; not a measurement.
{"formula": "AgCu2AsS4", "space_group": "I-42m", "property": "band gap under pressure", "method": {"name": "r²SCAN, from cells of slightly less and more volume with the shape and atoms relaxed, at 0 K", "program": "dft", "known_error": "In our tests of r²SCAN on nine mostly stiff crystals without moments, the gap's dE/d ln V was on average 1.0 eV from the measured one and its dE/dP 7 meV per GPa, though a soft crystal's error per GPa can be many times that."}, "notes": ["The remaining notes are on the crystal's structure and ground state.", "r²SCAN puts Cu's and Ag's filled d levels too high, so such a compound's gap is typically 0.6 to 1.1 eV too narrow, and can close."], "values": {"gap_slope_with_pressure_meV_per_GPa": 42.5, "gap_slope_with_log_volume_eV": -3.15, "least_direct_gap_slope_with_log_volume_eV": -3.15, "hydrostatic_bulk_modulus_GPa": 74.2}, "structure": {"cell": {"a": 5.53, "c": 10.172}, "sites": [["Ag", "2a", 0, 0, 0], ["Cu", "4d", 0, 0.5, 0.25], ["As", "2b", 0, 0, 0.5], ["S", "8i", 0.2265, 0.2265, 0.3661]], "relaxed_in": "r²SCAN", "starting_structure": "a calculated one from the Alexandria database"}, "ground_state": {"method": "r²SCAN", "program": "dft", "energy_above_hull_meV_per_atom": 21, "band_gap_eV": 0.41, "magnetic_order": "none"}, "notes_on_the_results": {"notes": ["With 2% less and more volume (steps of 0.02 in ln V), and the shape and atoms relaxed, the pressure changes by +1.55 and −1.41 GPa, which is a bulk modulus of 74.2 GPa. Each 1% of volume changes a by 0.29% and c by 0.41%.", "The r²SCAN gap changes by +64 meV when squeezed and by −62 meV when stretched, so dE/d ln V is −3.15 eV and dE/dP is 42.5 meV per GPa.", "The gap stays direct, so the least direct gap has nearly the same slope."]}, "run_times": {"this_property": ["r²SCAN relaxation in a fixed cell, 5 runs (8 atoms, 245 k-points): from 10 s (1 step) to 36 s (3 steps) on 4 vCPUs (AMD EPYC), summing to 1.7 min.", "r²SCAN single point with band energies, 3 runs (8 atoms, 147 k-points, bands at 40 k-points): 10 s each on 4 vCPUs (AMD EPYC), summing to 30 s.", "Together these used 8.9 vCPU-minutes."]}}